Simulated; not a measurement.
{"formula": "Pr3Ag4Sn4", "space_group": "Immm", "property": "surface energy and work function", "of": {"face": "(1 0 0)", "termination": "Pr3Ag4Sn4, with Pr3Ag4Sn4 at 2.35 Å beneath it as cut"}, "method": {"name": "r²SCAN on a slab", "program": "our DFT code", "known_error": "In our r²SCAN tests, work functions were 0.2 eV too low on average and up to 0.7 (37 faces of 16 crystals), and five elements' mean surface energies within 21% of measurement; compounds' are untested."}, "notes": ["The surface stress is rough: in our test on one face of a metal, it went from 0.8 to 1.9 N/m with the mesh and the thickness.", "The cut breaks 13.8 Pr–Sn (3.27 to 3.42 Å), 6.9 Ag–Sn (2.84 Å) and 6.9 Pr–Ag (3.32 Å) bonds per nm², for the two new faces together.", "The slab is bare and stoichiometric. A learned potential (PET-OMat) chose its cut and starting positions, from which r²SCAN relaxed it. A reconstruction may have been missed, and no other thickness was tried.", "The values leave out spin–orbit coupling.", "The remaining notes are on the crystal's structure and ground state.", "Pr is calculated as trivalent, with its 4f electrons held in the core, so their moment and levels are left out. Its PAW file is pslibrary's, regenerated with an added f projector that was set by agreement with VASP.", "The ground state's values with spin–orbit coupling are our DFT code's without it, plus the changes that VASP finds in r²SCAN, since our DFT code can't add it with our PAW files that hold 4f electrons in the core."], "structure": {"cell": {"a": 4.696, "b": 7.403, "c": 15.606}, "sites": [["Pr", "2a", 0, 0, 0], ["Pr", "4j", 0.5, 0, 0.3696], ["Ag", "8l", 0, 0.3067, 0.3304], ["Sn", "4h", 0, 0.1935, 0.5], ["Sn", "4i", 0, 0, 0.2156]], "relaxed_in": "r²SCAN", "starting_structure": "a calculated one from the Materials Project", "slab": {"atoms": 55, "thickness_A": 11.7, "surface_cell": {"a": 7.4, "b": 15.61, "gamma": 90.0}}}, "values": {"surface_energy_J_per_m2": 1.19, "work_function_eV": 3.94, "tensile_surface_stress_averaged_over_directions_N_per_m": 1.0, "outer_atoms_move_out_from_slab_middle_A": {"Pr": -0.14, "Sn": {"least": 0.03, "greatest": 0.26}, "Ag": -0.15}}, "ground_state": {"method": "r²SCAN", "program": "our DFT code", "energy_above_hull_meV_per_atom": 0, "magnetic_order_without_4f_moments": "none"}, "run_times": {"this_property": ["The learned potential PET-OMat, first guess at the structure, which DFT may not use (11 atoms): 9 s on 4 vCPUs (AMD EPYC).", "The learned potential PET-OMat, screening and relaxations of candidate slabs, 4 runs (at most 112 atoms): from 41 s (1 face) to 6.6 min (13 faces) on 16 vCPUs, summing to 9.7 min.", "Our DFT code, r²SCAN relaxation in a fixed cell, 4 runs (cell with vacuum): from 40 s (22 atoms, 40 k-points, 5 steps) to 76 s (44 atoms, 20 k-points, 5 steps) on 16 vCPUs (AMD EPYC), summing to 4.2 min.", "Our DFT code, r²SCAN single point, 8 runs: from 31 s (11 atoms, 840 k-points) to 2.4 min (44 atoms, 48 k-points, cell with vacuum) on 16 vCPUs (AMD EPYC), summing to 8.9 min.", "Together these used 6.1 vCPU-hours.", "These runs were for 4 cuts of its faces together."]}}